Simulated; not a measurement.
{"formula": "Ti4Rh5Pt4", "space_group": "I4/m", "property": "relaxed structure and formation energy", "method": {"name": "r²SCAN", "program": "our DFT code", "known_error": "On alloys and other crystals with few anions or none in our tests, it missed measured formation enthalpies by 0.05 eV per atom and volumes by 1.5% on average. Its competing phases and elements may have used any of our builds. Put on one zero, their energies agreed within 0.13 meV per atom in nine of ten, but about one magnetic run in fifty ended in another state."}, "notes": ["A learned potential took the relaxation's first steps, and DFT finished it. No distortion of lower symmetry was looked for, except any that an order of spins or orbitals brings, so the crystal may be unstable against one.", "The values with spin–orbit coupling rest on a further run, with no atom moved. All the others leave it out. In our tests on six compounds, our DFT code and VASP differed by 0.01 eV per atom on average in the coupling's effect on the formation energy.", "The hull is built from a list of measured and predicted phases of these elements, in the same method. Most of those were relaxed by a learned potential and then loosely by DFT, which in a few left the potential's cell as it was.", "In our tests the cohesive energies of 22 transition metals missed by 0.4 eV per atom on average, and a compound carries its elements' errors in proportion.", "The states at the Fermi level are averaged over about 0.1 eV.", "A label such as Rh1 counts that element's sites, in the structure's order.", "The formation energy is relative to ω-Ti (lower in r²SCAN than its usual form), fcc Rh and fcc Pt.", "Our list of phases has no other structure of this formula, so none was compared."], "values": {"formation_energy_eV_per_atom": -0.841, "energy_above_hull_meV_per_atom": 40, "cohesive_energy_eV_per_atom": 6.12, "band_gap_eV": 0.0, "states_at_fermi_level_per_eV_per_atom": 0.63, "unenhanced_sommerfeld_coefficient_mJ_per_K2_per_mol_of_atoms": 1.48, "density_g_per_cm3": 12.97, "volume_Å3_per_atom": 14.64, "magnetic_order": "none", "formation_energy_with_spin_orbit_eV_per_atom": -0.831, "band_gap_with_spin_orbit_eV": 0.0, "states_at_fermi_level_with_spin_orbit_per_eV_per_atom": 0.65, "dimensions_of_bonding": 3, "is_polar": false, "nearest_neighbours_Å": {"Ti–Rh": 2.58, "Ti–Pt": 2.66}, "neighbours": {"Ti": "6 Rh at 2.58 to 2.84 Å, 4 Pt (2 at 2.66, 1 at 2.71 and 1 at 2.78 Å) and 2 Ti at 3.08 Å [cuboctahedron]", "Rh1": "4 Ti at 2.58 Å and 8 Rh at 2.75 Å [cuboctahedron]", "Rh2": "5 Ti (2 at 2.65, 2 at 2.68 and 1 at 2.84 Å), 3 Pt (2 at 2.74 and 1 at 2.75 Å) and 4 Rh at 2.75 Å [cuboctahedron]", "Pt": "4 Ti (2 at 2.66, 1 at 2.71 and 1 at 2.78 Å), 3 Rh (2 at 2.74 and 1 at 2.75 Å) and 5 Pt (4 at 2.88 and 1 at 3.01 Å) [cuboctahedron]"}, "lowest_mixture_of_other_formulas": [{"formula": "Ti2Rh3Pt3", "space_group": "Pmmm", "share_of_atoms": 0.538, "formation_energy_eV_per_atom": -0.861, "structure_is_from": "Alexandria"}, {"formula": "Ti3Rh5", "space_group": "Pbam", "share_of_atoms": 0.292, "formation_energy_eV_per_atom": -0.838, "structure_is_from": "the Materials Project"}, {"formula": "Ti3Pt5", "space_group": "Ibam", "share_of_atoms": 0.169, "formation_energy_eV_per_atom": -1.021, "structure_is_from": "the Materials Project"}], "energy_above_that_mixture_meV_per_atom": 40}, "structure": {"cell": {"a": 9.907, "c": 3.878}, "sites": [["Ti", "8h", 0.1321, 0.2245, 0], ["Rh", "2a", 0, 0, 0], ["Rh", "8h", 0.3106, 0.4491, 0], ["Pt", "8h", 0.0926, 0.6203, 0]], "relaxed_in": "r²SCAN", "before_relaxation": {"source": "a calculated one from the Alexandria database", "space_group": "I4/m", "cell": {"a": 9.967, "c": 3.916}, "sites": [["Ti", "8h", 0.1326, 0.2252, 0], ["Rh", "2a", 0, 0, 0], ["Rh", "8h", 0.3103, 0.4483, 0], ["Pt", "8h", 0.092, 0.6201, 0]]}}, "notes_on_the_results": {"notes": ["No lower state came from starting with parallel or opposed spins."]}, "run_times": {"relaxation_and_ground_state": ["The learned potential PET-MAD, first guess at the structure, which DFT may not use (13 atoms): 15 s on 4 vCPUs (Intel Xeon).", "Our DFT code, r²SCAN single point, 7 runs (13 atoms): from 13 s (160 k-points, light settings) to 30 s (160 k-points, spin-polarised, light settings) on 4 vCPUs (Intel Xeon), summing to 2.7 min.", "Our DFT code, r²SCAN single point, 6 runs: from 6 s (13 atoms, 160 k-points, spin-polarised, light settings) to 70 s (26 atoms, 96 k-points, spin-polarised, light settings) on 16 vCPUs, summing to 2.9 min.", "Our DFT code, r²SCAN relaxation, 2 runs (13 atoms): 17 s (192 k-points, 7 steps) and 32 s (648 k-points, 3 steps) on 16 vCPUs (Intel Xeon).", "Our DFT code, r²SCAN single point with band energies (13 atoms, 320 k-points, bands at 195 k-points): 17 s on 16 vCPUs (Intel Xeon).", "Our DFT code, r²SCAN single point with density of states (13 atoms, 162 k-points, 1,296-point k-mesh for the density of states): 14 s on 16 vCPUs (Intel Xeon).", "Our DFT code, r²SCAN+SOC single point with density of states (13 atoms, 162 k-points, 1,296-point k-mesh for the density of states): 65 s on 16 vCPUs (Intel Xeon).", "Together these used 97 vCPU-minutes."]}}